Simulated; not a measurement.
{"formula": "V3GeC2", "space_group": "P6_3/mmc", "property": "magnetic ground state among collinear orders", "method": {"name": "r²SCAN", "program": "dft", "known_error": "On metals of V to Ni other than oxides and halides in our tests, it told rightly whether a magnet has a net moment or is an antiferromagnet in 82 of 96, made strong magnets' net moments 14% too large on average, and gave moments to 13 of 22 that have no magnetic order. Its competing phases and elements may have used any of our builds. Put on one zero, their energies agreed within 0.13 meV per atom in nine of ten, but about one magnetic run in fifty ended in another state."}, "notes": ["The moments are spins alone, and a site's is that within a sphere whose radius is about 0.4 of its atom's shortest bond.", "A label such as V1 counts that element's sites, in the structure's order.", "Plain r²SCAN's moments in the antiferromagnetic metals that we tested were about right where the measured ones are large, but 1 to 2 μB too high where those are about 2 μB or less. Plain r²SCAN also gives moments, small or large, to many metals that have no magnetic order."], "caution": "Some of these results are doubtful; see the notes after them.", "structure": {"cell": {"a": 2.96, "c": 17.144}, "sites": [["V", "2a", 0, 0, 0], ["V", "4f", "1/3", "2/3", 0.1324], ["Ge", "2b", 0, 0, 0.25], ["C", "4f", "1/3", "2/3", 0.5712]], "relaxed_in": "r²SCAN", "starting_structure": "a calculated one, made by putting other elements into a structure from the Materials Project or the Crystallography Open Database and relaxing it with the learned potential PET-OMat"}, "values": {"magnetic_order": "antiferromagnetic", "kind_of_order_is_decided_in_this_method": true, "net_moment_μB_per_formula_unit": 0.0, "site_moments_μB": {"V1": [0.14, -0.14], "V2": [0.4, -0.4]}, "list_of_orders": [{"order": "the ground state's order (spins opposed in 2/3 of the V2–V2 pairs at 2.96 Å)", "energy_meV_per_magnetic_atom": -3.1}, {"order": "no moments", "energy_meV_per_magnetic_atom": 0}]}, "ground_state": {"method": "r²SCAN", "program": "dft", "energy_above_hull_meV_per_atom": 33}, "notes_on_the_results": {"notes": ["By their coarse meshes of k-points, the list's energies can be several meV off.", "Spins are opposed in 2/3 of the V2–V2 pairs at 2.96 Å and in none at 4.03 Å. The spins form alternating (110) layers, 1.5 Å apart. DFT often gives a metal weak moments that the real one lacks, so this one's may not be real.", "This is the lowest state found from 11 collinear starts. The list's distances and energies, per magnetic atom, are from rougher runs with fewer k-points, on the structure relaxed from parallel spins. With the two compared states relaxed and with the full k-points, this state lies 5.0 meV per magnetic atom below the state without moments. The atoms that count as magnetic here are 2/3 of the V."]}}